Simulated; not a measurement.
{"formula": "InSnTe3", "space_group": "C2/m", "property": "Mössbauer parameters", "of": {"nucleus": "119Sn"}, "method": {"name": "r²SCAN+rVV10", "program": "dft", "known_error": "In our tests its isomer shifts missed 27 measured ones by 0.12 mm/s on average, and its splittings were typically a quarter off, and too large for tin(II)."}, "notes": ["The parameters are for atoms at rest. Velocities are for the γ ray of 23.87 keV. The splitting has the sign of eQVzz, for the excited level's tabulated quadrupole moment Q of −132 mb (Stone, IAEA, INDC(NDS)-0833, 2021).", "The isomer shift is against CaSnO₃ or SnO₂, from the density at the nucleus by a straight line that is fitted to the measured shifts of 27 sites. How well it ranks similar crystals hasn't been tested.", "Spin–orbit coupling is left out, which can move the gradients at and beside In, Sn and Te. In our tests it moved some heavy elements' by next to nothing, and Bi's in Bi₂Se₃ by over half."], "values": {"sites": {"Sn": {"isomer_shift_mm_per_s": 2.55, "quadrupole_splitting_mm_per_s": -0.46, "Vzz_1e21_V_per_m2": 5.54, "asymmetry": 0.05, "Vzz_axis": "along c (towards a neighbouring Te)"}}}, "structure": {"cell": {"a": 14.084, "b": 4.138, "c": 12.654, "beta": 118}, "sites": [["In", "4i", 0.1629, 0, 0.3106], ["Sn", "4i", 0.1786, 0, 0.8271], ["Te", "4i", 0.1532, 0, 0.0689], ["Te", "4i", 0.1757, 0, 0.591], ["Te", "4i", 0.5005, 0, 0.2741]], "relaxed_in": "r²SCAN+rVV10", "starting_structure": "a calculated one from the Alexandria database"}, "ground_state": {"method": "r²SCAN+rVV10", "program": "dft", "energy_above_hull_meV_per_atom": 74, "magnetic_order": "none"}, "notes_on_the_results": {"notes": ["By Löwdin's projections, Sn's valence shell holds 1.62 s and 2.14 p electrons, of which the p orbital along the axis of Vzz holds 0.69 electrons, and the two across it 0.73 each on average. These counts move charge from anions to cations, so they compare only between sites with like neighbours, and to about 0.03 electron. In our tests an imbalance of under 0.2 electron followed the gradient poorly. In a few test crystals an s electron was worth about +3.6 mm/s of shift, and a p electron −0.4.", "The remaining notes are on the crystal's structure and ground state.", "Another structure of this formula, one built by analogy with a form of InSiTe₃, in space group P-31m, lies 9 meV per atom below the crystal."]}, "run_times": {"this_property": ["r²SCAN+rVV10 single point with electric field gradients, 2 runs (10 atoms): 31 s (600 k-points) and 53 s (1,200 k-points) on 16 vCPUs (AMD EPYC).", "r²SCAN+rVV10 single point (10 atoms, 288 k-points): 20 s on 16 vCPUs (AMD EPYC).", "Together these used 28 vCPU-minutes."]}}